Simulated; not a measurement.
{"formula": "GaAl7O12", "space_group": "R-3", "property": "core-level shift in X-ray photoemission", "of": {"line": "Al 2p", "reference": "aluminium, in space group 225"}, "method": {"name": "r²SCAN without spin–orbit coupling, with a core electron taken out of one atom in a supercell of 80 atoms, and the valence electrons relaxed (ΔSCF). Our own script subtracts the reference crystal's result", "program": "VASP 6.6.1, with our DFT code and pydefect 0.10.1 for a charged supercell's images", "known_error": "In our tests on 16 lines of oxides with a gap, 11 shifts were 0.4 to 1.5 eV above the measured ones, by 1.1 on average, and the others, which were Ti's and those of the narrow-gap Bi₂O₂Se, were up to 0.8 below them."}, "notes": ["The hole leaves the supercell charged. The screening part includes a correction of +0.74 eV for its periodic images, with the electrons' permittivity of 3.1 to 3.2 that our DFT code gives in r²SCAN.", "Where Al is bonded to oxygen or fluorine, as here, its line is less sure than usual. In our tests on oxides, a second code's shifts differed from VASP's by 0.3 to 0.5 eV.", "Counted from the valence band's top, as the known error's measurements of such crystals are too, a shift tells as much of that top as of the atom's charge. Counted from the Fermi level, as most spectra are, the line would lie higher by up to that top's real distance from the conduction band. The top is r²SCAN's, whose error differs between kinds of state, so a small shift between two crystals with unlike tops may be the functional's.", "The sites of Al are numbered as the structure lists them, and a value without a site is the mean over its atoms.", "A positive shift is a higher binding energy than the reference's. The initial-state part is from the level's depth in the ground state, and the screening part is positive where the hole is screened less well than in the reference. Satellites, vibrations and surfaces are left out.", "The level's depth is from the crystal's own cell, and the screening part from two runs of the supercell with the same settings, with the hole and without. There the hole's atom is a species of its own, and the others may have softer PAW files.", "The reference was calculated at its measured structure.", "The remaining notes are on the crystal's structure and ground state.", "The gap in r²SCAN is typically 20 to 30% too narrow, by our tests."], "structure": {"cell": {"a": 9.575, "c": 13.056}, "sites": [["Ga", "6c", 0, 0, 0.1435], ["Al", "6c", 0, 0, 0.3511], ["Al", "18f", 0.0017, 0.5011, 0.1475], ["Al", "18f", 0.0024, 0.5004, 0.3514], ["O", "18f", 0.0005, 0.347, 0.7513], ["O", "18f", 0.0025, 0.1565, 0.2523], ["O", "18f", 0.0138, 0.179, 0.5833], ["O", "18f", 0.0139, 0.8276, 0.0815]], "relaxed_in": "r²SCAN", "starting_structure": "an ordered model of a disordered alloy, made by putting other elements into a structure from the Materials Project or the Crystallography Open Database and relaxing it with the learned potential PET-OMat"}, "values": {"binding_energy_from_the_valence_band_top_eV": 71.88, "binding_energy_shift_eV": -0.82, "initial_state_part_eV": -3.27, "screening_part_eV": 2.45, "binding_energy_from_the_valence_band_top_by_site_eV": {"Al1": 71.84, "Al2": 71.92, "Al3": 71.85}, "binding_energy_shift_by_site_eV": {"Al1": -0.86, "Al2": -0.78, "Al3": -0.85}, "initial_state_part_by_site_eV": {"Al1": -3.32, "Al2": -3.24, "Al3": -3.3}, "screening_part_by_site_eV": {"Al1": 2.46, "Al2": 2.46, "Al3": 2.44}, "counted_from": "the valence band's top", "reference_counted_from": "the Fermi level"}, "ground_state": {"method": "r²SCAN", "program": "our DFT code", "energy_above_hull_meV_per_atom": 8, "magnetic_order": "none"}, "run_times": {"this_property": ["Our DFT code, r²SCAN DFPT permittivity and Born charges with their ground state (40 atoms, 32 k-points, further k-points of its own for the field's response): 16 s on 16 vCPUs (AMD EPYC).", "pydefect, image-charge correction: 2 s on 4 vCPUs (AMD EPYC).", "Its runs, timed or not, include those on its reference."]}}